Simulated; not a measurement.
{"formula": "YSc3O6", "space_group": "Ia-3", "property": "point defect", "of": {"defect": "Sc vacancy"}, "method": {"name": "HSE06 supercell at one k-point, with the atoms relaxed from where r²SCAN left them after a search in PBEsol, and corrected for its size, with r²SCAN's changes of energy in a larger supercell of 160 atoms", "program": "VASP 6.6.1, with our DFT code for the band gap and the permittivities, and pydefect 0.10.1 for the correction", "known_error": "This sort of defect wasn't checked systematically, but donors' levels deeper than 0.1 eV were 0.3 eV from measured ones on average, and anion vacancies' 0.5 eV; it binds localised holes less deeply than our study in r²SCAN, by up to 2 eV in the widest gaps; those tests had no larger supercell and no relaxation in the hybrid."}, "notes": ["At a charge of −1 or above, the vacancy's holes can bond the anions around it in many ways. So further starting structures brought those anions together, or moved one towards the empty site. The most promising new structures, if any, were also relaxed in r²SCAN, and count where it finds them clearly lower. A still lower one isn't ruled out.", "Only the nearest neighbours are listed, so longer bonds may be left out.", "The remaining notes are on the crystal's structure and ground state.", "The gap in r²SCAN is typically 20 to 30% too narrow, by our tests."], "caution": "Some of these results are doubtful; see the notes after them.", "structure": {"cell": {"a": 10.032}, "sites": [["Y", "8a", 0, 0, 0], ["Sc", "24d", 0.2804, 0, 0.25], ["O", "48e", 0.1022, 0.1484, 0.6318]], "relaxed_in": "r²SCAN", "starting_structure": "an ordered model of a disordered alloy, made by putting other elements into a structure from the Materials Project or the Crystallography Open Database and relaxing it with the learned potential PET-OMat"}, "values": {"host_band_gap_eV": 5.43, "stable_charges": null, "transition_levels": [{"charges": "+2/+1", "above_valence_band_eV": 0.84, "below_conduction_band_eV": 4.59}, {"charges": "+1/0", "above_valence_band_eV": 1.03, "below_conduction_band_eV": 4.4}, {"charges": "0/-3", "above_valence_band_eV": null, "below_conduction_band_eV": null}]}, "ground_state": {"method": "r²SCAN", "program": "our DFT code", "energy_above_hull_meV_per_atom": 33, "magnetic_order": "none"}, "notes_on_the_results": {"notes": ["Charges from +3 to −3 were calculated, in a supercell of 80 atoms whose images lie 10.0 Å apart. There, at one mean-value k-point, away from Γ, VASP relaxed 53 defect structures with PBEsol, and then, with r²SCAN, the best at each charge that the defect held. A relaxation stops, often at its first step in the second functional, once it is predicted to gain under 4 meV more in the first or 8 meV in the second, and that gain is counted. One that runs out of steps may have up to 50 meV left. The size correction (after Kumagai and Oba) uses a static permittivity of 17.1.", "VASP then relaxed the perfect cell and eight of the defect's structures in HSE06, on the same lattice. The perfect cell's atoms moved by up to 0.01 Å, which gained 0.01 eV, and the defect's structures were given the same moves beforehand. The valence-band top is the perfect cell's highest level, moved by r²SCAN's step from its k-point to the true top. The gap of 5.43 eV is HSE06's by our DFT code on r²SCAN's structure, plus the 0.02 eV by which relaxing widened it at the cell's k-point.", "The study in r²SCAN has these doubts. The closed shell at a charge of −1 came out unstable beside a stable open one, from whose structure it wasn't started. So a lower form or spin of it may have been missed, and its energy and levels aren't settled. By this method a hole also traps itself in the perfect crystal, by 0.48 eV, so no more than the rest of its depth binds it to the defect. The hybrid started only from its structures, so a level beside a charge of −1 isn't settled here either.", "With r²SCAN, VASP also relaxed the states that are stable or nearly so in a larger supercell, of 160 atoms whose images lie 14.2 Å apart, and corrected them likewise. That changed their energies by +0.22 eV at +3, +0.09 eV at +2, +0.03 eV at +1, +0.07 eV at 0, +0.03 eV at −1, −0.01 eV at −2 and +0.09 eV at −3. HSE06 wasn't run in that cell, and its energies at those charges are given the same changes. A still larger cell might move a level by up to as much again, either way.", "As the Fermi level rises through the gap, the defect's charge seems to go from +2 to +1, then 0, then −3. (+2/+1) lies 0.84 eV above the valence-band top and 4.59 eV below the conduction-band bottom. (+1/0) lies 1.03 eV above the valence-band top and 4.40 eV below the conduction-band bottom. (0/−3) isn't settled, and came out 1.72 eV above the valence-band top and 3.71 eV below the conduction-band bottom. It takes more than one electron at once (negative U), and there the charge −1 lies 0.05 eV higher and −2 lies 0.22 eV higher.", "Counting from the valence-band top, the study from r²SCAN's energies, in HSE06's gap of 5.41 eV on r²SCAN's structure, has (+3/+2) at 0.14 eV; (+2/0) at 0.87 eV; (0/−2) at 1.49 eV; (−2/−3) at 1.75 eV. That study's energy at a charge of −2 isn't plain r²SCAN's, whose self-interaction tends to spread a carrier. The trapped hole's energy is taken from its orbital, as calculated in the same structure without that carrier. Not all of that study's levels are settled.", "At a charge of −3, its 6 nearest O (at first 2.08 to 2.23 Å away) move about 0.3 Å outwards. At a charge of 0, with one unpaired electron and 94% of the atoms' spin on two O, its 6 nearest O (at first 2.08 to 2.23 Å away) move by up to 0.3 Å outwards and 0.2 Å inwards, and two O have formed a bond of 1.31 Å. At a charge of +1, one O atom nearby moves 2.2 Å, into the empty site, and then has 2 O at 1.43 Å. At a charge of +2, with one unpaired electron and 92% of the atoms' spin on three O, one O atom nearby moves 2.4 Å, into the empty site, and then has 2 O at 1.33 Å.", "At a charge of +3 it can rearrange, but the best such structure that was found misses being stable by 0.03 eV where it comes nearest: one O atom nearby moves 1.9 Å, and then has 1 O at 1.39 Å, and 4 atoms have between them formed 2 O–O bonds of 1.30 to 1.39 Å.", "The defect's own relaxation in HSE06 gained 0.15 eV at +3, 0.21 eV at +2, 0.08 eV at +1, 0.10 eV at 0, 0.03 eV at −1, 0.01 eV at −2 and 0.02 eV at −3. With self-interaction taken out, the study in r²SCAN traps a hole 1.75 eV from the valence-band top, at a charge of −2. Methods can differ by half an eV or more on such a carrier, even on one structure.", "The following capture's numbers are only for information, and aren't settled, since one of its two states isn't counted as stable. At a charge of 0 the defect can capture an electron from the conduction-band bottom, which frees 3.67 eV. The atoms then move, by 2.2 amu^½ Å in mass-weighted distance, and give 1.57 eV to phonons, so the emission peaks at 2.10 eV. Of that relaxation, 0.37 eV is the correction for the cell's size, mostly for the ions' polarisation beyond it. The motion and its forces are only those within the cell. By the forces that set off that motion, the phonons' mean energy is 106 meV, and so the Huang–Rhys factor is 15. That makes the band 0.96 eV wide at half its height in the cold, and 0.98 eV at 300 K. The two states' parabolas cross 0.70 eV up, which is the classical barrier to capture without light. Any error in HSE06's gap passes into these energies. This capture is at the level (0/−1), 1.76 eV above the valence-band top and 3.67 eV below the conduction-band bottom. That isn't among the levels above, since the state at a charge of −1 misses being stable by 0.05 eV where it comes nearest. In that state, its 6 nearest O (at first 2.08 to 2.23 Å away) move by up to 0.3 Å outwards and 0.1 Å inwards, and two O have formed a bond of 1.48 Å.", "The charge +1 is stable by only 0.10 eV, which is within this method's error, so it may not be stable at all. HSE06 often makes so wide a gap too narrow, by a few tenths of an eV or, in the widest, by over 2 eV, so levels may lie further from one edge or both than is given, and one just inside the true gap may be missed."]}, "run_times": {"this_property": ["Our DFT code, r²SCAN single point (40 atoms, 3×3×3 k-mesh): 6 s on 16 vCPUs (AMD EPYC).", "Our DFT code, HSE06 single point with band energies (40 atoms, 3×3×3 k-mesh, bands at 4 k-points): 2.9 min on 16 vCPUs (AMD EPYC).", "Our DFT code, r²SCAN single point with band energies (40 atoms, 32 k-points, bands at 4 k-points): 40 s on 4 vCPUs (Intel Xeon Platinum 8259CL).", "Our DFT code, r²SCAN DFPT Γ-point phonons, permittivity and Born charges with their ground state (40 atoms, 3×3×3 k-mesh, further k-points of its own for the field's response): 1.7 min on 16 vCPUs (AMD EPYC).", "pydefect, finite-size charge corrections, 81 runs: 2 to 8 s each on 4 vCPUs, summing to 3.8 min.", "Its runs, timed or not, include those on the perfect crystal, and the semilocal search for the defect's structures."]}}